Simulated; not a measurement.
{"formula": "Zn3SbI3", "space_group": "Pm", "property": "effective masses", "method": {"name": "r²SCAN+rVV10 without spin–orbit coupling or phonons, as the bare bands' conductivity masses, averaged over each edge's carriers at 300 K", "program": "The DFT code and BoltzTraP2 26.3.1", "known_error": "In our tests against HSE06 with spin–orbit coupling, r²SCAN's mean masses were 8% off for the electrons of 12 semiconductors and 13% off for the holes of nine, which were mostly too light."}, "notes": ["A carrier's mass is the harmonic mean over directions.", "The distance to the next band is the least at one k-point, among the states within 0.1 eV of the edge.", "Spin–orbit coupling on its heavy atoms can change the masses markedly.", "The remaining notes are on the crystal's structure and ground state.", "The gap in r²SCAN+rVV10 is typically 20 to 30% too narrow, by our tests."], "values": {"electron_mass_mₑ": 0.24, "electron_masses_by_direction_mₑ": {"along b": 0.2, "at 19° from the normal to the ab plane": 0.26, "at 19° from a": 0.28}, "electron_density_of_states_mass_mₑ": 0.23, "effective_density_of_conduction_states_at_300_K_per_cm3": 2.7e+18, "conduction_bottom_at": "Γ", "distance_to_the_next_conduction_band_eV": 0.2, "hole_mass_mₑ": 0.33, "hole_masses_by_direction_mₑ": {"along b": 0.12, "at 15° from [101]": 1.8, "at 12° from [10−1]": 1.9}, "hole_density_of_states_mass_mₑ": 0.69, "effective_density_of_valence_states_at_300_K_per_cm3": 1.4e+19, "valence_top_at": "Γ", "distance_to_the_next_valence_band_eV": 0.54}, "structure": {"cell": {"a": 7.125, "b": 4.367, "c": 7.459, "beta": 90.01}, "sites": [["Zn", "1a", 0, 0, 0], ["Zn", "1a", 0.4964, 0, 0.2755], ["Zn", "1b", 0.0306, 0.5, 0.4493], ["Sb", "1a", 0.1409, 0, 0.3123], ["I", "1a", 0.6355, 0, 0.9498], ["I", "1b", 0.1288, 0.5, 0.8072], ["I", "1b", 0.6425, 0.5, 0.4588]], "relaxed_in": "r²SCAN+rVV10", "starting_structure": "a calculated one from the Alexandria database"}, "ground_state": {"method": "r²SCAN+rVV10", "program": "dft", "energy_above_hull_meV_per_atom": 13, "magnetic_order": "none"}, "run_times": {"this_property": ["r²SCAN+rVV10 single point with band energies (7 atoms, 48 k-points, bands at 70 k-points): 15 s on 4 vCPUs (AMD EPYC).", "r²SCAN+rVV10 single point with band energies, 5 runs (7 atoms, 48 k-points): from 8 s (bands at 253 k-points) to 14 s (bands at 166 k-points) on 16 vCPUs, summing to 54 s.", "BoltzTraP2, band interpolation and Boltzmann transport (7 atoms, 3 bands, 663 irreducible k-points): 24 s on 4 vCPUs (Intel Xeon).", "Together these used 17 vCPU-minutes."]}}